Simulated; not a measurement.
{"step": "SiBrI* → SiBr* + I*", "face": "hexagonal MoSi₂(10-11)", "about": "Part of a network of reactions for the thermal atomic layer deposition of MoSi2 on itself. The slab was cut from the crystal at rev-vdW-DF2's lattice (a = 4.612, c = 6.600 Å), and is 6.8 Å thick, with its lowest 45% of atoms held and Si outermost. In rev-vdW-DF2 it had the lowest surface energy, by only 0.7%, of 24 endings of 6 low-index faces that aren't polar, each in its smallest cell, at chemical potentials midway between those of the film's equilibria with its two neighbouring solids. In rev-vdW-DF2's tests of this slab with Cl, CO and an adatom, a finer k-mesh than the energies' moved an energy of adsorption by up to 0.02 eV (1.5%), a wider cell (where the site was the same) by 0.02 eV (1.3%), and more held layers by 0.03 eV (2.0%), where the percentages are of those energies' mean size. The solid MoSi2 of a cycle's reactions is the usual form, against which this one's static energy is +0.028 eV an atom in rev-vdW-DF2. The film is taken to be this form of the crystal, though it may grow in another, or be amorphous.", "method": "Plane-wave PAW DFT in our DFT code. rev-vdW-DF2 made the structures and vibrations, from starts that learned potentials proposed, and r²SCAN+rVV10, optB88-vdW and RPBE are single points on those structures. optB88-vdW is close kin to rev-vdW-DF2, so their agreement shows little, and RPBE has no dispersion, so it binds large fragments too weakly. A star marks what is adsorbed. Each fragment is alone in its cell on a clean face, where a film that grows is crowded and rough. Energies are electronic, with no zero-point energy unless they say so. The slab is Mo18Si42, with its lowest 27 atoms held, in a cell of 1.07 nm² by 22.5 Å, with a dipole correction. Its k-mesh is 2×2 shifted for structures and 3×3 for energies, which are extrapolated from a Gaussian smearing of 0.2 eV. Each energy had a search for lower electronic states. rev-vdW-DF2's also tested for a magnet, and the other methods have spin only where it found one. Wavenumbers are with the slab held still, so by the reduced mass the stretch of a bond to one of its atoms is too low, by up to about half where that atom is much the lighter. Reactants and products are each at their lowest found, and apart, from runs that aren't among those timed here. Atoms count as bonded within 1.22 times the sum of their covalent radii plus 0.1 Å, and hollows of different stacking aren't told apart.", "search": "The learned potential PET-MAD began 18 scans and 40 guesses with the bonds half made, and refined the lowest, which it also tried at 24 other places. Another learned potential climbed from 32 copies of the lowest tops. DFT tried 3 of the lowest paths, and a lower one may exist. Moves between sites and conformers are taken to be faster than the step. One calculator jumped between all these structures, which is the likely cause of any warning on its trajectory's energy.", "known_errors": ["Against 15 barriers of small molecules on Ru, Rh, Ir and NiAl, derived from measurements (three are those of functionals that match molecular beams, one of them RPBE), the mean absolute error was 0.41 eV (46% of the mean size) in rev-vdW-DF2, 0.50 (55%) in r²SCAN+rVV10, 0.35 (39%) in optB88-vdW and 0.16 (18%) in RPBE. On average rev-vdW-DF2 put the 7 from the gas 0.56 eV (77%) too low, the 5 splittings on the surface 0.29 eV (31%) too low and the 3 recombinations 0.28 eV (22%) too high. In rev-vdW-DF2, 29 differences between them of over 0.2 eV (0.87 on average) were 58% off, and 86% had the right sign. So rev-vdW-DF2 missed our pass mark (0.2 eV and 25%, with differences under 50% off and 85% right in sign). RPBE met it. Trends between faces are barely tested. No measured case had a halogen, a precursor or a large ligand, or was on Mo or a silicide.", "A random 162 steps were searched again on PET-MAD alone, about three times as hard and from another seed. In rev-vdW-DF2 its top was over 0.1 eV lower (about 14% of a typical barrier) in 24, and that much higher in 11. Only 10 of the lower ones were converged saddles that lead to the products, and those were at most 0.5 eV lower.", "As a test of the program alone, VASP made r²SCAN+rVV10 single points on the same structures for 1099 steps of smaller fragments without spin. Its barriers differed from our DFT code's by a mean 0.004 eV (0.6% of their mean size), and by at most 0.03."], "outcome": "The top is a saddle that was converged on DFT's forces, with a negative curvature along its mode. DFT relaxations from its two sides gave the structures before and after it. Those could stop at 0.05 eV/Å, so either may be a shelf and no true minimum.", "top_above_the_reactants_eV": {"rev-vdW-DF2": 0.33, "r²SCAN+rVV10": 0.28, "optB88-vdW": 0.37, "RPBE": 0.23, "range": "0.14 eV, 46% of their mean size (0.09 eV without RPBE)"}, "reaction_energy_eV": {"rev-vdW-DF2": -0.58, "r²SCAN+rVV10": -0.69, "optB88-vdW": -0.48, "RPBE": -0.57, "range": "0.21 eV, 36% of their mean size (0.21 eV without RPBE)", "signs": "agree"}, "rates": {"about": "By transition-state theory, at kT/h over the highest in free energy of the top and the two sides, with no tunnelling, diffusion or count of equivalent paths. Where two fragments meet, a constant is per site, and is to be multiplied by both coverages. The adsorbate's atoms vibrate harmonically on a rigid slab, with imaginary modes and those under 50 cm⁻¹ raised to that, which understates the entropy of what is loosely bound.", "°C": [200, 300, 400], "forward": {"rev-vdW-DF2_zero_point_change_to_the_top_eV": -0.01, "rev-vdW-DF2_prefactor_over_the_top_at_300_°C_per_s": "4.5e+12", "log10_rate_constant_per_s": {"rev-vdW-DF2": [9.3, 9.9, 10.3], "r²SCAN+rVV10": [9.7, 10.3, 10.6], "optB88-vdW": [8.8, 9.5, 10.0], "RPBE": [10.3, 10.7, 11.0], "range": [1.5, 1.2, 1.0], "range_without_RPBE": [0.9, 0.8, 0.6]}}, "backward": {"rev-vdW-DF2_zero_point_change_to_the_top_eV": -0.01, "rev-vdW-DF2_prefactor_over_the_top_at_300_°C_per_s": "5.0e+12", "log10_rate_constant_per_s": {"rev-vdW-DF2": [3.1, 4.8, 6.0], "r²SCAN+rVV10": [2.4, 4.2, 5.5], "optB88-vdW": [3.8, 5.3, 6.4], "RPBE": [4.2, 5.7, 6.8], "range": [1.8, 1.5, 1.3], "range_without_RPBE": [1.4, 1.1, 0.9]}}}, "in_rev-vdW-DF2": {"apart": {"SiBrI*": "Si to 1 Mo and 1 Si; I to 1 Si", "I*": "I to 1 Mo and 1 Si", "SiBr*": "Si to 2 Mo and 3 Si"}, "along_the_path": {"before": {"eV_against_the_top_on_the_structures_mesh": -0.34, "parting_Si2–I3_Å": 2.69, "bonded": "Si to 1 Mo and 1 Si; I to 1 Si"}, "top": {"eV_against_the_top_on_the_structures_mesh": 0.0, "parting_Si2–I3_Å": 3.99, "bonded": "Si to 1 Mo and 3 Si; I to 1 Si"}, "after": {"eV_against_the_top_on_the_structures_mesh": -0.09, "parting_Si2–I3_Å": 4.45, "bonded": "Si to 1 Mo and 3 Si; I to 1 Si"}}, "at_the_top": {"bonds_to_the_slab_Å": {"Si2–Si(s)": [2.37, 2.55, 2.81], "Si2–Mo(s)": [2.47], "I3–Si(s)": [2.57]}, "own_bonds_Å": {"Br1–Si2": 2.23}, "bader_charge_e": -0.39, "bader_charges_e": {"Br1": -0.62, "Si2": 0.64, "I3": -0.41}, "work_function_eV": {"clean": 5.07, "with_it": 5.07}, "d_band_centre_of_the_bonded_atoms_when_clean_eV": -0.1, "largest_move_of_a_slab_atom_Å": 0.73, "wavenumbers_cm-1": "25 31 45 50 64 119 128 254 462", "structure_Å": "Br1 0.00 0.00 3.04; Si2 -0.29 -0.52 0.89; I3 0.74 -4.22 1.98; Mo(s) 0.98 -0.64 -1.22; Si(s) -0.98 0.99 -1.04; Si(s) -2.92 -0.20 -0.02; Si(s) -1.75 -2.26 0.20; Si(s) 0.17 -4.80 -0.46"}}, "doubts": ["Some of these results are doubtful; see the notes after them."], "notes_on_the_results": {"doubts": ["SiBrI* moves an atom of the slab by 0.87 Å, so it doesn't simply lie on the face as that was cut.", "I* moves an atom of the slab by 0.85 Å, so it doesn't simply lie on the face as that was cut.", "On a rigid slab the saddle has no imaginary mode, so its lowest one is left out of the rates."]}, "run_times": ["a search for a fragment's poses with the learned potential PET-MAD (63 atoms): 445 s on 16 vCPUs (Intel Xeon).", "a search for a step's saddles with the learned potential PET-MAD (63 atoms): 467 s on 16 vCPUs (Intel Xeon).", "rev-vdW-DF2 search for a saddle and its ends in our DFT code, with the learned potential PET-MAD choosing the steps, 2 runs (63 atoms): 234 to 459 s each on 16 vCPUs (AMD EPYC).", "rev-vdW-DF2 relaxation of a slab in our DFT code (60 atoms): 35 s on 16 vCPUs (Intel Xeon).", "rev-vdW-DF2 single point on a slab in our DFT code, with a search for lower electronic states, 3 runs (60 to 63 atoms): 17 to 202 s each on 16 vCPUs (AMD EPYC, Intel Xeon).", "r²SCAN+rVV10 single point on a slab in our DFT code, with a search for lower electronic states, 2 runs (60 to 63 atoms): 61 to 89 s each on 16 vCPUs (AMD EPYC).", "optB88-vdW single point on a slab in our DFT code, with a search for lower electronic states, 2 runs (60 to 63 atoms): 31 to 101 s each on 16 vCPUs (AMD EPYC, Intel Xeon).", "RPBE single point on a slab in our DFT code, with a search for lower electronic states, 2 runs (60 to 63 atoms): 34 to 62 s each on 16 vCPUs (Intel Xeon).", "searches for saddles and their ends with a learned potential, and not DFT (63 atoms): 18 s on one shared H100.", "rev-vdW-DF2 force constants of an adsorbate by finite differences in our DFT code (63 atoms): 238 s on 16 vCPUs (Intel Xeon)."]}